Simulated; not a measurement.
{"formula": "TaNbO5", "space_group": "P2_1/c", "property": "relaxed structure and formation energy", "method": {"name": "r²SCAN", "program": "dft", "known_error": "On oxides and halides in our tests, it missed measured formation enthalpies by 0.07 eV per atom and volumes by 1% on average. Its competing phases and elements may have used any of our builds. Put on one zero, their energies agreed within 0.13 meV per atom in nine of ten, but about one magnetic run in fifty ended in another state."}, "notes": ["A learned potential took the relaxation's first steps, and DFT finished it. No distortion of lower symmetry was looked for, except any that an order of spins or orbitals brings, so the crystal may be unstable against one.", "The values with spin–orbit coupling rest on a further run, with no atom moved. All the others leave it out.", "The hull is built from a list of measured and predicted phases of these elements, in the same method. Most of those were relaxed by a learned potential and then loosely by DFT, which in a few left the potential's cell as it was.", "In our tests the cohesive energies of 22 transition metals missed by 0.4 eV per atom on average, and a compound carries its elements' errors in proportion.", "A label such as Ta1 counts that element's sites, in the structure's order.", "The formation energy is relative to bcc Ta, bcc Nb and O₂ molecules.", "The relaxed crystal is itself among the listed phases, one from the Materials Project.", "In a wide-gap oxide of Ti, V, Nb, Ta, Mo or W, the gap in r²SCAN is typically 0 to 15% below the measured edge of absorption, by our tests."], "values": {"formation_energy_eV_per_atom": -2.902, "energy_above_hull_meV_per_atom": 89, "cohesive_energy_eV_per_atom": 6.99, "band_gap_eV": 3.13, "gap_is_direct": true, "least_direct_gap_eV": 3.13, "density_g_per_cm3": 4.75, "volume_Å3_per_atom": 17.69, "magnetic_order": "none", "formation_energy_with_spin_orbit_eV_per_atom": -2.9, "band_gap_with_spin_orbit_eV": 3.1, "least_direct_gap_with_spin_orbit_eV": 3.1, "dimensions_of_bonding": 3, "is_polar": false, "nearest_neighbours_Å": {"Ta–O": 1.83, "Nb–O": 1.88}, "neighbours": {"Ta1 and Ta2": "4 O at 1.83 to 1.86 Å [TaO₄ tetrahedron]", "Nb1 and Nb2": "6 O at 1.88 to 2.07 Å [NbO₆ octahedron, angles 84 to 97°]", "O1 and O10": "2 Nb at 1.88 to 1.94 Å (167° apart)", "O2, O3, O4, O5, O6, O7, O8 and O9": "1 Ta at 1.83 to 1.86 Å and 1 Nb at 1.97 to 2.07 Å (Ta–O–Nb 155 to 174°)"}, "shortest_distances_of_other_pairs_Å": {"Ta–Nb": 3.75, "Nb–Nb": 3.79}, "lowest_mixture_of_other_formulas": [{"formula": "Ta9NbO25", "space_group": "I-4", "share_of_atoms": 0.556, "formation_energy_eV_per_atom": -3.072, "structure_is_by_analogy": true}, {"formula": "Nb2O5", "space_group": "C2/c", "share_of_atoms": 0.444, "formation_energy_eV_per_atom": -2.889, "structure_is_from": "the Materials Project"}], "energy_above_that_mixture_meV_per_atom": 89}, "structure": {"cell": {"a": 14.183, "b": 5.681, "c": 14.202, "beta": 120.06}, "sites": [["Ta", "4e", 0.1554, 0.2386, 0.0942], ["Ta", "4e", 0.3451, 0.7371, 0.939], ["Nb", "4e", 0.0554, 0.7433, 0.2032], ["Nb", "4e", 0.4451, 0.2425, 0.1478], ["O", "4e", 0.0054, 0.0227, 0.2433], ["O", "4e", 0.0767, 0.2439, 0.4438], ["O", "4e", 0.116, 0.0175, 0.6518], ["O", "4e", 0.1247, 0.5392, 0.6378], ["O", "4e", 0.1962, 0.7527, 0.3404], ["O", "4e", 0.3037, 0.2442, 0.6427], ["O", "4e", 0.383, 0.5199, 0.5362], ["O", "4e", 0.379, 0.0417, 0.5128], ["O", "4e", 0.422, 0.7368, 0.3658], ["O", "4e", 0.4955, 0.521, 0.2378]], "relaxed_in": "r²SCAN", "before_relaxation": {"source": "a calculated one from the Materials Project", "space_group": "P2_1/c", "cell": {"a": 14.377, "b": 5.704, "c": 14.39, "beta": 119.72}, "sites": [["Ta", "4e", 0.1543, 0.2337, 0.0925], ["Ta", "4e", 0.3456, 0.7393, 0.939], ["Nb", "4e", 0.057, 0.742, 0.2036], ["Nb", "4e", 0.4429, 0.2471, 0.1463], ["O", "4e", 0.0075, 0.0285, 0.2416], ["O", "4e", 0.0732, 0.2433, 0.4436], ["O", "4e", 0.1127, 0.0353, 0.6542], ["O", "4e", 0.1286, 0.5527, 0.6352], ["O", "4e", 0.1987, 0.749, 0.3374], ["O", "4e", 0.301, 0.2281, 0.6384], ["O", "4e", 0.377, 0.5293, 0.5398], ["O", "4e", 0.3798, 0.047, 0.5085], ["O", "4e", 0.4276, 0.7167, 0.3721], ["O", "4e", 0.4991, 0.5242, 0.2366]]}}, "notes_on_the_results": {"notes": ["Through its 4 O, each Ta shares corners with 4 Nb. Through its 6 O, each Nb shares corners with 4 Ta and 2 Nb (Nb–O–Nb 167°).", "Another structure of this formula, one from our own calculations in space group P-1, lies 86 meV per atom below the crystal. That structure has a formation energy of −2.988 eV per atom and 12.0 Å³ per atom, and is listed with 14 atoms in its primitive cell. On its own mesh of k-points, that structure's gap is 3.3 eV in r²SCAN.", "No moments survive from a start with parallel spins.", "The band gap is direct, at Γ."]}, "run_times": {"relaxation_and_ground_state": ["The learned potential PET-MAD, first guess at the structure, which DFT may not use (56 atoms): 21 s on 4 vCPUs (AMD EPYC).", "r²SCAN single point, 3 runs (56 atoms): from 14 s (12 k-points) to 35 s (12 k-points, spin-polarised) on 16 vCPUs, summing to 83 s.", "r²SCAN relaxation (56 atoms, 12 k-points, 8 steps): 35 s on 16 vCPUs (AMD EPYC).", "r²SCAN single point with band energies, 2 runs (56 atoms, 12 k-points): 20 s (bands at 5 k-points) and 38 s (bands at 48 k-points) on 16 vCPUs (AMD EPYC).", "r²SCAN+SOC single point with band energies (56 atoms, 12 k-points, bands at 11 k-points): 84 s on 16 vCPUs (AMD EPYC).", "Together these used 71 vCPU-minutes."]}}